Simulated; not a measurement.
{"formula": "ZnZrNb2O8", "space_group": "P2", "property": "point defect", "of": {"defect": "Li on Zn's site"}, "method": {"name": "HSE06 supercell at one k-point, with the atoms held where r²SCAN left them after a search in PBEsol, and corrected for its size", "program": "VASP 6.6.1, with our DFT code for the band gap and the permittivities, and pydefect 0.10.1 for the correction"}, "notes": ["Charges from +3 to −1 were calculated, in a supercell of 96 atoms whose images lie 11.2 Å apart. There, at one mean-value k-point, away from Γ, VASP relaxed 15 defect structures with PBEsol, and then, with r²SCAN, the best at each charge that the defect held. A relaxation stops, often at its first step in the second functional, once it is predicted to gain under 4 meV more in the first or 8 meV in the second, and that gain is counted. One that runs out of steps may have up to 50 meV left. The size correction (after Kumagai and Oba) uses a static permittivity of 22 to 45 by axis.", "Only the nearest neighbours are listed, so longer bonds may be left out.", "In such a compound of Nb, HSE06's gap may be too wide as well as too narrow, and the levels' depths err with it.", "The remaining notes are on the crystal's structure and ground state.", "In a wide-gap oxide of Ti, V, Nb, Ta, Mo or W, the gap in r²SCAN is typically 0 to 15% below the measured edge of absorption, by our tests."], "caution": "Some of these results are doubtful; see the notes after them.", "structure": {"cell": {"a": 4.822, "b": 5.733, "c": 5.06, "beta": 91.12}, "sites": [["Zn", "1a", 0, 0, 0], ["Zr", "1b", 0, 0.3766, 0.5], ["Nb", "1c", 0.5, 0.5244, 0], ["Nb", "1d", 0.5, 0.8899, 0.5], ["O", "2e", 0.233, 0.0843, 0.3406], ["O", "2e", 0.2424, 0.3191, 0.838], ["O", "2e", 0.2771, 0.5901, 0.3168], ["O", "2e", 0.285, 0.8039, 0.8114]], "relaxed_in": "r²SCAN", "starting_structure": "a calculated one from the Materials Project"}, "values": {"host_band_gap_eV": 4.86, "stable_charges": null, "transition_levels": [{"charges": "+2/0", "above_valence_band_eV": null, "below_conduction_band_eV": null}, {"charges": "0/-1", "above_valence_band_eV": 0.79, "below_conduction_band_eV": 4.07}]}, "ground_state": {"method": "r²SCAN", "program": "our DFT code", "energy_above_hull_meV_per_atom": 17, "magnetic_order": "none"}, "notes_on_the_results": {"notes": ["VASP then ran HSE06 on four of the defect's structures and on the perfect cell, with the atoms held. Those are the states that were stable in r²SCAN or might become so, and the hybrid hasn't tested any other charge. The valence-band top is the perfect cell's highest level, moved by r²SCAN's step from its k-point to the true top, and the gap of 4.9 eV is HSE06's by our DFT code.", "The study in r²SCAN has these doubts. The closed shell at a charge of +1 came out unstable beside a stable open one, from whose structure it wasn't started. So a lower form or spin of it may have been missed, and its energy and levels aren't settled. The hybrid ran only on its structures, so a level beside a charge of +1 isn't settled here either.", "As the Fermi level rises through the gap, the defect's charge seems to go from +2 to 0, then −1. (+2/0) isn't settled, and came out 0.62 eV above the valence-band top and 4.24 eV below the conduction-band bottom. It takes more than one electron at once (negative U), and there the charge +1 lies 0.18 eV higher. (0/−1) lies 0.79 eV above the valence-band top and 4.07 eV below the conduction-band bottom.", "Counting from the valence-band top, the study from r²SCAN's energies, in the same gap, has (+2/0) at 0.55 eV; (0/−1) at 0.94 eV. Not all of that study's levels are settled.", "At a charge of −1, it has 6 O at 2.08 to 2.32 Å, where Zn had 6 O at 2.03 to 2.33 Å. At a charge of 0, with one unpaired electron and 82% of the atoms' spin on two O, it has 6 O at 2.06 to 2.32 Å, where Zn had 6 O at 2.03 to 2.33 Å. At a charge of +2, with one unpaired electron and 57% of the atoms' spin on one O, it has 6 O at 1.98 to 2.34 Å, where Zn had 6 O at 2.03 to 2.33 Å, and lies 0.4 Å off the site, and one O atom has moved 1.4 Å off its site, and two O have formed a bond of 1.41 Å.", "At a charge of +2, HSE06 leaves a force of 1.8 eV/Å, net of any in the perfect cell, on an atom, so that state might gain up to some tenths of an eV by relaxing."], "on_the_method": {"known_error": "Only two deep acceptors' levels were checked, which were 0.06 and 0.13 eV deeper than measured."}}, "run_times": {"this_property": ["Our DFT code, r²SCAN single point (12 atoms, 72 k-points): 16 s on 4 vCPUs (Intel Xeon Platinum 8259CL).", "Our DFT code, HSE06 single point with band energies (12 atoms, 40 k-points, bands at 6 k-points): 50 s on 16 vCPUs (AMD EPYC).", "Our DFT code, r²SCAN single point with band energies (12 atoms, 144 k-points, bands at 4 k-points): 14 s on 4 vCPUs (AMD EPYC).", "Our DFT code, r²SCAN DFPT Γ-point phonons, permittivity and Born charges with their ground state (12 atoms, 72 k-points, further k-points of its own for the field's response): 29 s on 16 vCPUs (AMD EPYC).", "pydefect, finite-size charge corrections, 19 runs: 2 to 3 s each on 4 vCPUs (AMD EPYC), summing to 52 s.", "Its runs, timed or not, include those on the perfect crystal, and the semilocal search for the defect's structures."]}}